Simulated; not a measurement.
{"property": "adsorption energy", "adsorbate": "InEt3", "adsorbate_name": "triethylindium", "adsorbate_formula": "C6H15In", "surface": "bare wurtzite ZnO(10-10)", "series": ["Adsorption of compounds of In on bare wurtzite ZnO(10-10), changing the ligands", "Adsorption of the compounds MEt3 on bare wurtzite ZnO(10-10), changing the central atom M"], "definition": "The energy of the slab with one adsorbate, less those of the relaxed clean slab and the free adsorbate, so that a negative one means binding. It has no zero-point, thermal or spin–orbit term.", "method": "Plane-wave PAW DFT, with a dipole correction and Gaussian smearing of 0.01 eV, extrapolated to none. r²SCAN+rVV10 relaxed the slabs at a cutoff of 570 eV with the Γ point. rev-vdW-DF2, RPBE-D3, HSE06-D3 and ωB97M-V are self-consistent single points on those structures, at 510 eV (570 for ωB97M-V). D3 is the dftd3 library's, with zero damping for RPBE and Becke–Johnson damping for HSE06. The free adsorbate is in a box, at Γ, relaxed from a conformer that the learned potential OrbMol chose. The DFT code's cutoffs are the middle of a smooth edge, and its single points have its search for lower electronic states. The slab's runs have no spin, and that with the adsorbate was tested for a magnetic state.", "slab": "The slab was cut from the bulk crystal, with 4 bilayers, of which the lowest 2 are held. Its back is bare and relaxed. Its cell has 64 Zn and 64 O, and one adsorbate on one side, which is 0.75 per nm².", "search": "The learned potential PET-MAD with D3 and another learned potential proposed poses from 240 starts and 48 further moves. DFT took a few steps in 13 trials, and went on to relax 6. The search was for the whole molecule, and didn't look for its reactions, whose products may lie much lower. Starts were put in contact, so a barrier may lie between the gas and a structure here.", "known_errors": "Against 25 measured energies of small molecules on bare MgO, TiO₂ and ZnO, r²SCAN+rVV10 passed our check. It missed them by 0.12 eV on average (20% of their mean), always binding too strongly, and changes between like cases by 0.08 eV (23%). The other methods' errors in the energies were 9% in rev-vdW-DF2, 17% in RPBE-D3, 24% in HSE06-D3 and 19% in ωB97M-V. None of those adsorbates had In, so this case counts as unchecked. In 76 adsorptions of molecules on silicon and, less often, its oxide and nitride, mostly weak ones, the mean differences from our values corrected to CCSD(T) were 8% (0.05 eV) for r²SCAN+rVV10, 10% for rev-vdW-DF2, 12% for ωB97M-V, 15% for RPBE-D3 and 17% for HSE06-D3. In 70 random cases, two searches that were at least as thorough as this one differed by over 0.05 eV in five (by up to 1.2 eV, or about 50%), and in a sixth only one of them found a minimum with the molecule whole. So a lower structure is missed in a few per cent or more. In 25 cases, 1.3 to 2 times the area moved the energy by 0.02 eV on average (1%), and 0.19 at most. In 27 cases on nine crystalline faces, a slab half as thick again moved it by 0.01 eV on average (1%) and 0.08 at most, but on rutile TiO₂(110) the thickness moved it by up to 0.3 eV (12%).", "doubts": ["Some of these results are doubtful; see the notes after them."], "adsorption_energy_eV": {"r²SCAN+rVV10": -2.33, "rev-vdW-DF2": -1.9, "RPBE-D3": -2.21, "HSE06-D3": -2.28, "ωB97M-V": -2.25}, "agreement": "The 5 functionals agree on the sign. They span 0.43 eV, or 18% of r²SCAN+rVV10's value.", "lower_product_from_another_start": {"about": "So in r²SCAN+rVV10 the whole adsorbate is at best metastable. The barrier to this wasn't calculated and may be high, and other products may lie lower.", "binding": "It is split into C4H10In (bonded to the surface's O) and C2H5 (bonded to the surface's Zn). Within the adsorbate 1 In–C bond opened.", "energy_from_the_same_zero_eV": {"r²SCAN+rVV10": -2.53, "rev-vdW-DF2": -2.02, "RPBE-D3": -2.38, "HSE06-D3": -2.37, "ωB97M-V": -2.42}}, "in_r²SCAN+rVV10": {"geometry": {"about": "A bond here is a distance within 0.4 Å of the sum of two covalent radii, or 0.3 Å with H.", "binding": "Its In is bonded to 1 O of the surface; 1 of its C is bonded to 1 Zn of the surface.", "bonds_to_the_surface": {"adsorbate In (which had bonds to 3 C) to surface O (which had bonds to 3 Zn)": {"ang": [2.18], "bond_index_ICOBI": [0.5]}, "adsorbate C (which had bonds to 1 C, 2 H and 1 In) to surface Zn (which had bonds to 3 O)": {"ang": [2.08], "bond_index_ICOBI": [0.34]}}, "height_of_its_lowest_C_over_the_outermost_O_ang": 2.07, "its_most_changed_bonds_free_and_adsorbed_ang": {"In–C": [[2.185, 2.6], [2.185, 2.168], [2.185, 2.175]], "C–H": [[1.092, 1.103], [1.092, 1.1], [1.092, 1.1], [1.092, 1.098]]}, "angles_free_and_adsorbed_deg": {"at its bonded In": [[120.0, 120.0, 120.0], [99.4, 105.3, 139.4]]}, "largest_move_in_the_slab_but_for_H_ang": {"Zn": 0.57}, "shortest_distance_to_its_periodic_images_ang": 4.12}, "parts_of_the_energy_eV": {"straining_the_slab": 0.76, "straining_the_adsorbate": 1.5, "between_its_periodic_images_without_the_slab": -0.02, "joining_the_two_in_those_shapes": -4.57}, "rVV10's_term_within_the_whole_eV": -0.67, "bader_charges_e": {"net_on_the_adsorbate's_atoms": 0.22, "at_its_closest_bonds_before_and_after": {"adsorbate In (which had bonds to 3 C)": [1.18, 1.32], "surface O (which had bonds to 3 Zn)": [-1.24, -1.3], "adsorbate C (which had bonds to 1 C, 2 H and 1 In)": [-0.32, -0.4], "surface Zn (which had bonds to 3 O)": [1.25, 1.15]}}, "dipole_of_the_free_adsorbate_debye": 0.01, "shift_of_the_vacuum_level_on_adsorption_eV": -0.65, "other_relaxed_structures": [{"binding": "Its In is bonded to 1 O of the surface; 1 of its C is bonded to 1 Zn of the surface.", "closest_bonds": ["adsorbate In (which had bonds to 3 C) to surface O (which had bonds to 3 Zn), 2.14 Å", "adsorbate C (which had bonds to 1 C, 2 H and 1 In) to surface Zn (which had bonds to 3 O), 2.05 Å"], "energy_from_the_same_zero_eV": -2.18}, {"binding": "Its In is bonded to 1 O of the surface.", "closest_bonds": ["adsorbate In (which had bonds to 3 C) to surface O (which had bonds to 3 Zn), 2.24 Å"], "energy_from_the_same_zero_eV": -2.14}], "structure": {"about": "In Å, from the slab's nearest atom, with z along the outward normal.", "cell_ang": [[12.903, 0.0, 0.0], [0.0, 10.392, 0.0], [0.0, 0.0, 33.0]], "adsorbate": ["In 0.21 1.91 2.06", "C -2.12 -0.64 2.05", "C -0.59 -0.56 1.91", "H -2.43 -1.07 3.01", "H -2.56 -1.30 1.30", "H -2.60 0.35 2.00", "H -0.19 -1.57 1.75", "H -0.15 -0.30 2.88", "C 2.75 0.14 2.54", "C 2.26 1.58 2.69", "H 2.48 -0.30 1.56", "H 3.83 0.06 2.65", "H 2.30 -0.54 3.27", "H 2.86 2.25 2.08", "H 2.35 1.89 3.73", "C -1.31 4.54 2.49", "C -1.54 3.04 2.66", "H -0.53 4.93 3.15", "H -1.00 4.79 1.47", "H -2.22 5.13 2.68", "H -2.36 2.70 2.02", "H -1.80 2.80 3.69"], "nearest_atoms_of_the_slab": ["Zn 0.00 0.00 0.00", "O 0.10 2.05 -0.11", "Zn 3.26 0.25 -0.45", "O 3.30 2.09 -0.20", "Zn 0.06 5.47 -0.52", "Zn -3.14 0.22 -0.45", "O -3.13 2.06 -0.15", "O -3.14 -3.14 -0.17", "O 0.06 -3.12 -0.17", "O -1.53 4.61 -1.14", "O -1.53 -0.53 -1.15", "O 1.60 -0.51 -1.05", "Zn -1.55 -2.49 -1.02", "Zn -3.13 5.45 -0.51", "Zn -1.52 2.63 -1.01", "O -4.77 -0.55 -1.10", "Zn 1.69 2.65 -1.05", "Zn -4.77 -2.52 -0.97", "O 3.28 -3.12 -0.16", "Zn 1.68 -2.48 -0.98", "O 4.88 -0.54 -1.10", "O 1.67 4.63 -1.12", "Zn 4.92 2.68 -0.99", "Zn -4.75 2.67 -0.97"]}}, "orbital_levels_from_the_vacuum_eV": {"about": "A thin slab's edges differ from a thick crystal's, and may be those of either face. An empty level within 1.2 eV of the vacuum is left out.", "r²SCAN+rVV10": {"clean_slab_over_the_whole_zone": {"highest_filled": -5.9, "lowest_empty": -4.64}, "free_adsorbate": {"highest_filled": -5.48, "lowest_empty": -1.36}, "with_the_adsorbate_on_the_mesh": {"highest_filled": -5.27, "lowest_empty": -3.97, "shares_of_those_on_the_adsorbate": [0.0, 0.02]}}, "HSE06": {"clean_slab_over_the_whole_zone": {"highest_filled": -6.7, "lowest_empty": -4.16}, "free_adsorbate": {"highest_filled": -6.04, "lowest_empty": -1.26}, "with_the_adsorbate_on_the_mesh": {"highest_filled": -6.13, "lowest_empty": -3.54, "shares_of_those_on_the_adsorbate": [0.0, 0.02]}}}, "notes_on_the_results": {"doubts": ["It counts as whole, but has 1 In–C bond stretched by over 18%, and so has gone part of the way to a reaction."]}, "runs_below": "They are those on the slab with its adsorbate, and any that ran out of memory. The references' had like inputs, and are left out with their warnings. The first steps were stopped after six on purpose, which the DFT code can call a failure.", "run_times": ["run in the DFT code that needed more memory, 7 runs: 48 to 932 s each on 8 vCPUs (AMD EPYC, Intel Xeon).", "relaxations with a learned potential, and not DFT (150 atoms): 49 s on one shared H100.", "search for poses with the learned potential PET-MAD-S 1.6.0 and D3 (150 atoms): 2,108 s on 16 vCPUs (AMD EPYC).", "r²SCAN+rVV10 first steps from several poses in the DFT code, 4 runs (150 atoms): 507 to 3,165 s each on 8 vCPUs (AMD EPYC, Intel Xeon).", "r²SCAN+rVV10 relaxation, 6 runs (150 atoms): 147 to 1,812 s each on 8 vCPUs (Intel Xeon).", "r²SCAN+rVV10 single point, 4 runs (150 atoms): 117 to 212 s each on 16 vCPUs (AMD EPYC, Intel Xeon).", "rev-vdW-DF2 and RPBE single points, 2 runs (150 atoms): 82 to 125 s each on 8 vCPUs (AMD EPYC, Intel Xeon).", "HSE06 single point, 2 runs (150 atoms): 713 to 1,509 s each on 8 vCPUs (Intel Xeon).", "ωB97M-V single point, 2 runs (150 atoms): 1,425 to 1,692 s each on 16 vCPUs (AMD EPYC, Intel Xeon)."]}